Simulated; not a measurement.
{"formula": "NbC", "space_group": "Fm-3m", "property": "core-level binding energy in X-ray photoemission", "of": {"line": "C 1s"}, "method": {"name": "HSE06 without the valence electrons' spin–orbit coupling, with a core electron lifted to the Fermi level on one atom in a supercell of 32 atoms, and the valence electrons relaxed (ΔSCF)", "program": "dft", "known_error": "In our tests without moments, this calculation in HSE06 missed 25 measured lines of B to Ti by 0.45 eV on average, mostly on the low side."}, "notes": ["The energies are the calculation's own, with no measured line to set their scale. In the supercell, the DFT code's search for a lower state of the electrons was off. Satellites, vibrations and surfaces are left out."], "values": {"binding_energy_from_the_fermi_level_eV": 282.6, "counted_from": "the Fermi level"}, "structure": {"cell": {"a": 4.482}, "sites": [["Nb", "4a", 0, 0, 0], ["C", "4b", 0.5, 0.5, 0.5]], "relaxed_in": "r²SCAN", "starting_structure": "a measured one from the Crystallography Open Database"}, "ground_state": {"method": "r²SCAN", "program": "dft", "energy_above_hull_meV_per_atom": 5, "magnetic_order": "none"}, "notes_on_the_results": {"notes": ["The same calculation in plain r²SCAN gives 282.76 eV. Part of that difference is the core's own, and alike in all of the element's crystals.", "The energies include −0.07 eV, by which a finer search of the k-points moves their zero in the ground state's own functional."]}, "run_times": {"this_property": ["HSE06 single point (2 atoms, 1,024 k-points): 8 s on 16 vCPUs (AMD EPYC).", "HSE06 ΔSCF core-level binding energy from a ground state and a spin-polarised core-hole run (32 atoms, 4×4×4 k-mesh): 2.4 min on 16 vCPUs (AMD EPYC).", "r²SCAN single point (2 atoms, 1,024 k-points): 2 s on 4 vCPUs (AMD EPYC).", "r²SCAN ΔSCF core-level binding energy from a ground state and a spin-polarised core-hole run (32 atoms, 4×4×4 k-mesh): 9 s on 16 vCPUs (AMD EPYC).", "Together these used 43 vCPU-minutes."]}}